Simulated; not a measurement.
{"formula": "BaSr3Au", "space_group": "Pm-3m", "property": "plasma frequency and Fermi velocity", "method": {"name": "r²SCAN", "program": "The DFT code and BoltzTraP2 26.3.1", "known_error": "In our tests on 28 metals, its plasma frequencies missed the measured ones by 13% in the median and were mostly too high, most of all in the magnets Fe and FeSn, at 1.7 and 2.6 times the measured."}, "notes": ["BoltzTraP2 interpolated the bands from 570 irreducible k-points. The sums over the Fermi surface are at 300 K, without spin–orbit coupling. The plasma frequency is Drude's, unscreened. All electrons are taken to have one mean free path λ, which isn't calculated. Correlations that make electrons heavier are left out."], "values": {"plasma_frequency_eV": 2.42, "rms_fermi_velocity_1e5_m_per_s": 3.62, "resistivity_times_mean_free_path_1e-16_ohm_m2": 34.0}, "structure": {"cell": {"a": 6.254}, "sites": [["Ba", "1a", 0, 0, 0], ["Sr", "3c", 0, 0.5, 0.5], ["Au", "1b", 0.5, 0.5, 0.5]], "relaxed_in": "r²SCAN", "starting_structure": "a calculated one from the Alexandria database"}, "ground_state": {"method": "r²SCAN", "program": "dft", "energy_above_hull_meV_per_atom": 8, "magnetic_order": "none"}, "notes_on_the_results": {"notes": ["On their own k-mesh, these sums have 0.83 states per eV and atom at the Fermi level."]}, "run_times": {"this_property": ["r²SCAN single point with band energies, 3 runs (5 atoms, 256 k-points): from 11 s (bands at 28 k-points) to 13 s (bands at 44 k-points) on 4 vCPUs (AMD EPYC), summing to 36 s.", "r²SCAN single point with band energies, 6 runs (5 atoms, 256 k-points): from 7 s (bands at 231 k-points) to 10 s (bands at 570 k-points) on 16 vCPUs (AMD EPYC), summing to 55 s.", "BoltzTraP2, band interpolation and Boltzmann transport, 5 runs (5 atoms, 5 bands): from 3 s (28 irreducible k-points) to 7 s (570 irreducible k-points) on 4 vCPUs (AMD EPYC), summing to 19 s.", "Together these used 18 vCPU-minutes."]}}